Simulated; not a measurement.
{"formula": "NaOsH2Br8", "space_group": "C2/m", "property": "orbital make-up of the electronic states", "method": {"name": "r²SCAN+rVV10, with Löwdin's projections of the states", "program": "our DFT code", "known_error": "In our tests on 61 crystals, our DFT code and VASP agreed within 0.05 eV on a centre and 1 point on a share nine times in ten, but another choice of orbitals often changes a share by 10 to 60% of itself, and typically moves a centre by 0.1 eV, or by 0.3 for an early metal's d and 0.7 for a metal's p."}, "notes": ["Our DFT code projects the states on free atoms' orbitals, made orthogonal by Löwdin's method, and our own script averages over energy, so counts and shares are approximate.", "A shell's centre is the mean energy of the middle 80% of its filled states, over all its element's atoms, and its marks are the means around their 10% and 90% points. Its count includes its share of the bonds, so a formally empty shell has one too.", "Energies are from the valence-band top, and states are counted down to −12 eV, or −17 for Br 4p. A shell may have gaps between its marks, so its centre is a mean and needn't be a level. Weight in a distant band can pull a mark far out, and the centre too.", "The shares of the highest filled and the lowest empty state are means over any states that are degenerate with them. Those within 0.3 eV can differ, since a flatter band nearby can outweigh that state.", "The rest of the states lies in shells that aren't named, such as most elements' outer s, or in no orbital, as between the atoms. Most metals' empty p shells aren't projected on, so their neighbours' counts and shares take in part of that weight.", "These states are calculated without spin–orbit coupling, which would split Br 4p and Os 5d.", "The remaining notes are on the crystal's structure and ground state.", "Without a U, the gap in r²SCAN+rVV10 of a compound with moments on an open d shell can be several times too narrow.", "The magnetic orders were compared without spin–orbit coupling, which is strong on Os, and can change which is lowest.", "r²SCAN+rVV10 can choose the wrong magnetic order, or give one to a crystal that really has none."], "values": {"filled_shells": {"Os 5d": {"electrons_per_atom": 6.0, "centre_eV": -3.61, "lower_mark_eV": -4.6, "upper_mark_eV": -0.7}, "H 1s": {"electrons_per_atom": 0.6, "centre_eV": -5.25, "lower_mark_eV": -5.4, "upper_mark_eV": -4.6}, "Br 4p": {"electrons_per_atom": 5.3, "centre_eV": -1.98, "lower_mark_eV": -4.7, "upper_mark_eV": -0.5}}, "shares_within_0.3_eV_of_the_valence_band_top_percent": {"Br 4p": 89, "Os 5d": 11}, "shares_within_0.3_eV_of_the_conduction_band_bottom_percent": {"Os 5d": 62, "Br 4p": 36, "the rest": 2}, "shares_of_the_highest_filled_state_percent": {"Br 4p": 83, "Os 5d": 17}, "shares_of_the_lowest_empty_state_percent": {"Os 5d": 68, "Br 4p": 29, "the rest": 3}}, "structure": {"cell": {"a": 10.314, "b": 7.74, "c": 8.004, "beta": 92.36}, "sites": [["Na", "2a", 0, 0, 0], ["Os", "2c", 0, 0, 0.5], ["H", "4i", 0.2744, 0, 0.8039], ["Br", "4i", 0.2387, 0, 0.5071], ["Br", "4i", 0.2885, 0, 0.9852], ["Br", "8j", 0.0031, 0.2296, 0.715]], "relaxed_in": "r²SCAN+rVV10", "starting_structure": "a calculated one from the Alexandria database"}, "ground_state": {"method": "r²SCAN+rVV10", "program": "our DFT code", "energy_above_hull_meV_per_atom": 8, "magnetic_order": "antiferromagnetic"}, "notes_on_the_results": {"notes": ["The remaining notes are on the crystal's structure and ground state.", "The crystal's relaxation began in space group P-1 with 12 atoms in the primitive cell, and ended within 0.03 Å of the higher symmetry of space group C2/m."]}, "run_times": {"this_property": ["Our DFT code, r²SCAN+rVV10 single point with density of states (24 atoms, 80 k-points, 392-point k-mesh for the density of states, spin-polarised): 9.3 min on 16 vCPUs (Intel Xeon)."]}}